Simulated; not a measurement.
{"material": "amorphous Hf₆₂Si₂₇Zr₁₁ oxide", "nominal_atomic_percent": {"Hf": 20.67, "O": 66.67, "Si": 9.0, "Zr": 3.67}, "how_its_cells_were_made": "The learned potential PET-MAD-S 1.6 cooled 6 melts of about 100 atoms (starting temperature 4100 to 4500 K) at 91 to 99 K/ps, with its pressure corrected to DFT's, to 45% of their starting temperature, and then to 300 K in a few ps. VASP, in r²SCAN+rVV10 without spin, then relaxed each glass's atoms and volume at 0 K. Springs kept the hot anions from pairing. So fast a quench leaves more disorder than a real glass has, and the composition may really crystallise or unmix.", "cell": "Number 3 of 6. One cell's values scatter about the glass's.", "atoms_in_the_cell": {"Hf": 21, "O": 66, "Si": 9, "Zr": 3}, "structure": {"method": "A learned potential's quench, last relaxed in r²SCAN+rVV10 by our DFT code.", "cubic_cell_side_angstrom": 10.645, "positions_angstrom": {"Hf": [[3.34, 4.7, 4.96], [7.91, 0.69, 2.39], [7.66, 9.83, 5.42], [0.88, 4.12, 2.84], [8.2, 8.01, 2.65], [1.9, 4.69, 8.56], [10.03, 1.98, 8.07], [4.58, 2.88, 2.6], [4.51, 1.01, 5.19], [1.59, 7.27, 2.46], [9.8, 6.43, 0.13], [1.92, 1.11, 9.9], [10.33, 6.93, 5.33], [9.18, 5.18, 7.69], [6.41, 9.28, 9.76], [2.87, 8.27, 10.08], [7.17, 4.96, 1.66], [4.68, 7.77, 4.83], [0.06, 10.36, 4.75], [4.86, 5.94, 7.78], [2.0, 0.31, 2.27]], "O": [[3.97, 2.09, 9.33], [3.3, 4.66, 7.05], [5.81, 2.32, 7.62], [7.06, 9.58, 3.36], [2.96, 4.26, 10.18], [0.98, 8.68, 5.98], [6.57, 8.12, 5.55], [3.19, 6.9, 1.22], [5.35, 7.82, 2.69], [2.96, 4.09, 2.88], [0.2, 1.47, 6.06], [9.25, 7.33, 7.18], [7.3, 3.28, 5.73], [3.37, 9.56, 1.61], [7.9, 6.91, 0.99], [0.27, 0.25, 8.64], [9.75, 8.56, 10.08], [0.67, 10.6, 0.68], [3.15, 6.65, 4.01], [0.15, 2.92, 1.46], [9.08, 9.86, 1.6], [1.23, 8.19, 0.54], [9.07, 5.44, 5.6], [5.55, 10.63, 8.76], [5.26, 3.21, 0.72], [3.56, 7.78, 6.58], [8.9, 4.57, 0.5], [8.19, 3.54, 8.17], [1.45, 8.29, 8.4], [4.36, 9.69, 4.44], [8.28, 1.24, 7.31], [1.15, 9.18, 3.25], [0.09, 5.47, 9.11], [10.05, 3.4, 4.11], [0.67, 5.61, 1.4], [9.29, 8.37, 4.36], [3.25, 6.56, 8.9], [3.71, 0.87, 6.99], [6.0, 7.56, 8.51], [7.81, 6.06, 3.31], [1.65, 3.65, 5.03], [9.45, 9.9, 6.39], [5.3, 4.52, 9.04], [7.91, 8.95, 8.37], [8.91, 0.44, 4.13], [6.57, 10.23, 0.9], [6.3, 0.54, 5.67], [6.12, 4.18, 3.22], [2.63, 1.72, 0.97], [1.24, 6.29, 6.67], [3.7, 1.06, 3.21], [4.44, 3.01, 4.78], [8.14, 2.56, 1.65], [8.33, 6.37, 9.2], [10.1, 7.77, 1.86], [1.0, 1.12, 3.74], [9.49, 2.12, 10.01], [5.14, 5.75, 5.55], [5.53, 5.76, 1.0], [7.12, 5.91, 7.11], [0.61, 6.05, 3.83], [6.02, 1.29, 2.89], [1.32, 2.72, 8.74], [2.98, 10.15, 9.53], [10.5, 3.73, 6.9], [4.96, 8.19, 0.08]], "Si": [[4.41, 3.59, 10.03], [0.23, 2.99, 5.43], [10.43, 9.18, 0.83], [7.33, 2.53, 7.16], [1.97, 7.74, 6.95], [4.78, 7.11, 1.32], [4.74, 1.24, 8.17], [9.4, 2.99, 0.68], [7.61, 7.31, 8.01]], "Zr": [[5.08, 10.07, 2.44], [10.15, 9.14, 8.09], [7.09, 5.08, 5.02]]}}, "density": {"method": "The volume that VASP's r²SCAN+rVV10 gave after the learned potential's quench.", "known_error": "It was 4% from the measured density (root mean square) in 45 oxide glasses and dense films.", "g_per_cm3": 7.34}, "thermal_conductivity": {"method": "Calculated by the harmonic theory of Allen and Feldman, in r²SCAN+rVV10 without spin, by our plane-wave PAW DFT code. That relaxed the cell's atoms again at its volume, to 0.003 eV/Å, and found its force constants by perturbation theory, at 500 eV and Γ. They were interpolated to 4×4×4 wavevectors, with the long-ranged forces of the Born charges. A mode's diffusivity sums its couplings to the others by the heat flux, and we gave that sum's delta function a Gaussian's standard deviation of 1.3 meV, which is four spacings of the lower half of the modes. The modes have Bose–Einstein statistics, and the structure is frozen at every temperature. Anharmonicity, the long free paths of sound waves, any electrons' heat and a film's interfaces are left out.", "known_error": "It usually reads low, and it failed its check on films. For about 55 bulk oxide glasses at room temperature, it gave a median 0.8 of the measured value, and 0.65 to 1.1 for eight in ten. About a quarter of those were measured as diffusivities, which we multiplied by our own heat capacities. For 19 oxide and nitride films the median was 0.8 too, but that range was 0.5 to 1.6, and it predicted the changes between one laboratory's films no better than assuming none. In–Zn and In–Ga–Zn oxides read 0.45 to 0.75, and no oxide of Hf or Zr could be checked. Other temperatures are nearly unchecked, and the cold values can be much lower still, as Si₃N₄'s was at 100 K.", "cautions": ["Some of these results are doubtful; see the notes after them."], "at_300_k_w_per_m_k": 0.77, "along_x_y_and_z_at_300_k_w_per_m_k": [0.774, 0.731, 0.806], "by_temperature_w_per_m_k": {"100 K": 0.378, "150 K": 0.521, "200 K": 0.63, "250 K": 0.711, "300 K": 0.77, "400 K": 0.847, "500 K": 0.891, "600 K": 0.918}, "notes_on_the_results": {"cautions": ["In this cell, some interpolated modes away from Γ are imaginary, and are left out."]}}, "dielectric_response": {"method": "Perturbation theory in r²SCAN+rVV10 by our DFT code, on a shifted 2×2×2 mesh, with the ions' part from the harmonic modes at Γ. One soft mode can dominate that part in a cell.", "known_error": "These weren't themselves checked against measurements. In 356 oxide cells both constants were a median 2% above those of a method in VASP, whose static constant erred by about 25% against measured oxides. That one was 1.6 to 1.8 times too high for five of nine films with much La or Zr, and only 0.4 to 0.6 of the four highest measured constants, those of Nb₂O₅, SrTa₂O₆, LaLuO₃ and a bismuth borate.", "electronic_dielectric_constant": 3.89, "static_dielectric_constant": 15.4, "mean_born_charges_e": {"Hf": 4.89, "O": -2.28, "Si": 3.64, "Zr": 4.94}}, "run_times": ["r²SCAN+rVV10 relaxation, perturbation theory with a field and Allen–Feldman sums in our DFT code (99 atoms): 715 s on 16 vCPUs (AMD EPYC)."]}